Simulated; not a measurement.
{"formula": "RbK3H4", "space_group": "I4/mmm", "property": "refractive index and optical absorption", "method": {"name": "r²SCAN by independent particles, moved to HSE06's gap, without excitons, local fields, phonons or spin–orbit coupling", "program": "dft", "known_error": "In our tests on 54 crystals with direct gaps over 1.2 eV, it missed the refractive index measured below the gap by 3% on average, while Abbe numbers were about a quarter too high, and absorption near the edge was often only half the measured."}, "notes": ["Coordinates of k are in the reciprocal axes of the conventional cell.", "The remaining notes are on the crystal's structure and ground state.", "The gap in r²SCAN is typically 20 to 30% too narrow, by our tests."], "structure": {"cell": {"a": 5.759, "c": 11.485}, "sites": [["Rb", "2a", 0, 0, 0], ["K", "2b", 0, 0, 0.5], ["K", "4d", 0, 0.5, 0.25], ["H", "4c", 0, 0.5, 0], ["H", "4e", 0, 0, 0.2582]], "relaxed_in": "r²SCAN", "starting_structure": "a calculated one from the Alexandria database"}, "values": {"refractive_index_at_long_wavelengths": 1.59, "electronic_permittivity": 2.52, "refractive_index_at_589_nm": 1.63, "birefringence_at_long_wavelengths": 0.002, "birefringence_at_589_nm": 0.002, "abbe_number": 18, "onset_of_direct_absorption_at_1_per_μm_eV": 4.19, "onset_above_band_gap_eV": 0.05, "onset_of_direct_absorption_at_10_per_μm_eV": 4.45, "direct_absorption_at_589_nm_per_μm": 0, "efficiency_of_an_ideal_solar_cell_0.5_μm_thick_by_direct_absorption_percent": 0.0}, "ground_state": {"method": "r²SCAN", "program": "dft", "energy_above_hull_meV_per_atom": 6, "magnetic_order": "none"}, "notes_on_the_results": {"notes": ["Every transition is moved up by 0.61 eV, which makes the least direct gap 4.14 eV, as in HSE06. That is also its band gap.", "The transition across r²SCAN's least direct gap, at the zone-boundary point k = (0.5, 0.5, 0), is weak: its Kane energy 2|p|²/m is 0.77 eV, as a mean over polarisations (0.00 across c and 2.3 along c). The first transition at that point whose mean Kane energy is 1 eV or more lies 0.14 eV higher.", "Some polarisation reaches 1 per μm at 4.14 eV, and at 4.28 eV all of them do, a spread of 0.13 eV. By axis, it is first reached at 4.28 eV across c and 4.14 eV along c.", "Up to 11 eV, the mean ε₂, smoothed by 0.1 eV, has peaks of 3.0 at 5.7 eV, 3.4 at 6.8 eV, 2.8 at 8.8 eV and 1.1 at 10.4 eV.", "The onsets share the error of HSE06's gap. In our tests on crystals other than halides to which it gave 4 to 6 eV, HSE06 missed 14 measured band gaps by 0.4 eV on average, nearly always too narrow, and 28 edges of absorption by as much, either way."]}, "run_times": {"this_property": ["HSE06 single point with band energies (8 atoms, 32 k-points, bands at 2 k-points): 9 s on 16 vCPUs (AMD EPYC).", "r²SCAN single point with independent-particle optics (8 atoms, 5×5×5 k-mesh, 56 bands, k·p interpolation between the k-points): 26 s on 4 vCPUs (AMD EPYC).", "r²SCAN single point with independent-particle optics (8 atoms, 5×5×5 k-mesh, 1 k-point for the optics, 19 empty bands): 7 s on 4 vCPUs (AMD EPYC).", "Together these used 4.6 vCPU-minutes."]}}